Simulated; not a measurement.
{"formula": "Zr3Pt4", "space_group": "R-3", "property": "optical response and colour of a metal", "method": {"name": "r²SCAN", "program": "dft", "known_error": "In our tests on 21 metals, its reflectance near 633 nm missed the measured one by 4 percentage points in the median, but by 19 to 28 in copper, TiN and AuAl₂, and in an earlier test by 38 in VN."}, "notes": ["The spectrum is that of independent particles, without local fields or spin–orbit coupling. The free electrons' damping isn't calculated, but taken as 0.1 eV. The transitions between bands are smeared by 0.1 eV, and their lifetimes, which would smooth peaks and dips, are left out.", "A reflectance is a flat surface's at normal incidence, and the colour is that of its mirror reflection in daylight. They and ε are means over polarisations. The film is free-standing and has that mean ε, and the sunlight is AM1.5G. The sphere is far smaller than the wavelength, and a value for a range is a mean over photon energy. The dip is the lowest clear local minimum from 390 to 750 nm, and its place is only rough.", "The lowest plasmon is taken as the first energy at which ε₁ rises through zero with an ε₂ under 2, or under 5 if that zero is sharp. The strongest peak of energy loss can lie far higher. Over 8 eV ε₁ often grazes zero, so the plasmon can be many eV wide, and another zero could have counted. Its energy hasn't been tested against measurement."], "values": {"unscreened_plasma_energy_of_free_electrons_eV": 2.68, "least_unscreened_plasma_energy_over_polarisations_eV": 2.39, "polarisation_of_plasmon_and_onset": "along c", "lowest_plasmon_eV": 13.99, "interband_onset_eV": null, "reflectance_percent": {"450 nm": 45, "550 nm": 51, "633 nm": 54, "650 nm": 55}, "permittivity_at_633_nm": {"ε1": 0.92, "ε2": 21}, "dip_in_reflectance": {"wavelength_nm": 440, "reflectance_percent": 45}, "interband_ε2": {"0.5 eV": 79, "0.75 eV": 58, "1 eV": 39, "1.25 eV": 30, "1.5 eV": 27, "2 eV": 21, "3 eV": 16, "5 eV": 11}, "colour_CIELAB": {"L*": 77, "a*": 1, "b*": 6, "C*": 6}, "sunlight_absorbed_by_an_opaque_piece_percent": 44, "daylight_through_a_10_nm_film_percent": 24, "width_of_hyperbolic_range_eV": 0.0, "absorption_of_a_small_sphere_in_water_um2_per_um3": {"400 to 700 nm": 13, "700 to 1350 nm": 4.8}, "mean_interband_ε2_from_800_to_2500_nm": 43}, "structure": {"cell": {"a": 12.606, "c": 5.548}, "sites": [["Zr", "18f", 0.0432, 0.2158, 0.2274], ["Pt", "3a", 0, 0, 0], ["Pt", "3b", 0, 0, 0.5], ["Pt", "18f", 0.0539, 0.2703, 0.711]], "relaxed_in": "r²SCAN", "starting_structure": "a calculated one from the Materials Cloud three-dimensional crystals database, as copied in the data set Massive Atomic Diversity"}, "ground_state": {"method": "r²SCAN", "program": "dft", "energy_above_hull_meV_per_atom": 34, "magnetic_order": "none"}, "notes_on_the_results": {"notes": ["The free electrons' plasma energy is 2.68 eV (2.4 across c and 3.2 along c). The plasmon is given for light polarised along c, where the crystal conducts best. That polarisation's ε₁ first rises through zero at 1.37 eV, but with an ε₂ of 26 that is too damped to count as a plasmon. The lowest zero that is sharp, or has little loss, is the plasmon at 13.99 eV.", "For light polarised along c, the ε₂ of the transitions between bands is already over 1 at 0.3 eV, the lowest energy that is looked at, so no onset is given. A clear window, in which it stays under 1 just above the plasmon, is looked for only where the plasmon lies under 5 eV.", "At 633 nm, depending on the polarisation, it reflects 55% across c and 52% along c, a contrast of 3 points.", "The absorption of a small sphere of it in water has no strong, clear peak between 0.5 and 5 eV, but rises to 45 μm² per μm³ by 5 eV. The sphere's plasmon needs ε₁ near −3.5 and a small ε₂.", "From 3.76 eV to 4.02 eV, ε₁ is negative for one polarisation and positive for another, and that is the widest of several such stretches. But to count as hyperbolic it has to be larger in size than ε₂ in both, and no such range is 0.05 eV wide. Within that stretch it comes nearest at 3.92 eV, where ε is −0.48 + 15i across c and 1.6 + 18i along c."]}, "run_times": {"this_property": ["r²SCAN single point with independent-particle optics (14 atoms, 288 k-points, 145 empty bands): 42 min on 16 vCPUs (AMD EPYC)."]}}